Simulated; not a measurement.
{"formula": "AgCuCdGeSe4", "space_group": "I-4", "property": "point defect", "of": {"defect": "Ag vacancy"}, "method": {"name": "HSE06 supercell at one k-point, with the atoms held where r²SCAN+rVV10 left them after a search in PBEsol, and corrected for its size", "program": "VASP 6.6.1, with our DFT code for the band gap and the permittivities, and pydefect 0.10.1 for the correction", "known_error": "This sort of defect wasn't checked systematically, but donors' levels deeper than 0.1 eV were 0.3 eV from measured ones on average, and anion vacancies' 0.5 eV."}, "notes": ["A shallow level's depth isn't the hybrid's own, since the model takes its mass and permittivity from the study in r²SCAN.", "The remaining notes are on the crystal's structure and ground state.", "r²SCAN+rVV10 puts Cu's and Ag's filled d levels too high, so such a compound's gap is typically 0.6 to 1.1 eV too narrow, and can close."], "caution": "Some of these results are doubtful; see the notes after them.", "structure": {"cell": {"a": 5.863, "c": 11.303}, "sites": [["Ag", "2a", 0, 0, 0], ["Cu", "2b", 0, 0, 0.5], ["Cd", "2c", 0, 0.5, 0.25], ["Ge", "2d", 0, 0.5, 0.75], ["Se", "8g", 0.2134, 0.2544, 0.6222]], "relaxed_in": "r²SCAN+rVV10", "starting_structure": "a calculated one from the Open Quantum Materials Database"}, "values": {"host_band_gap_eV": 0.81, "stable_charges": [0, -1], "transition_levels": [{"charges": "0/-1", "above_valence_band_eV": 0.05, "below_conduction_band_eV": 0.76, "kind": "shallow acceptor"}]}, "ground_state": {"method": "r²SCAN+rVV10", "program": "our DFT code", "energy_above_hull_meV_per_atom": 13, "magnetic_order": "none"}, "notes_on_the_results": {"notes": ["Charges from +1 to −1 were calculated, in a supercell of 48 atoms whose images lie 10.9 Å apart. There, at one mean-value k-point, away from Γ, VASP relaxed six defect structures with PBEsol, and then, with r²SCAN+rVV10, the best at each charge that the defect held. A relaxation stops, often at its first step in the second functional, once it is predicted to gain under 4 meV more in the first or 8 meV in the second, and that gain is counted. One that runs out of steps may have up to 50 meV left. The size correction (after Kumagai and Oba) uses a static permittivity of 11.8 to 12.9 by axis, from our DFT code's perturbation theory with r²SCAN. That functional gives this crystal a direct gap of only 0.16 eV, so the permittivity is a rough one, from a coarse k-mesh that avoids the points of high symmetry.", "VASP then ran HSE06 on two of the defect's structures and on the perfect cell, with the atoms held. Those are the states that were stable in r²SCAN or might become so, and the hybrid hasn't tested any other charge. The valence-band top is the perfect cell's highest level, moved by r²SCAN's step from its k-point to the true top, and the gap of 0.8 eV is HSE06's by our DFT code.", "As the Fermi level rises through the gap, the defect's charge goes from 0 to −1. (0/−1) is shallow: no deeper state of its hole was found, and a hydrogen-like model with a calculated band mass of 0.59 free-electron masses binds it by roughly 0.051 eV. No positive state was found to be stable in the gap.", "Counting from the valence-band top, the study from r²SCAN+rVV10's energies, in the same gap, has (0/−1) shallow, about 0.051 eV from the valence-band top by a hydrogen-like model.", "At a charge of −1, its 4 nearest Se (at first 2.61 Å away) move about 0.25 Å inwards.", "In HSE06 some of the charge is in a band at a charge of 0, so that state is left out.", "These further numbers aren't settled. A state at a charge of 0 isn't counted, since some of the charge is in a band. If it is counted, then by HSE06's own states, at 0 and −1, (0/−1) lies 0.09 eV above the valence-band top. The energy of so spread a hole depends on the cell. At its one k-point, the perfect crystal's highest filled level lies 0.11 eV below the valence-band top, and the hole gains up to 0.11 eV by exchange with itself."]}, "run_times": {"this_property": ["Our DFT code, r²SCAN single point, 2 runs (8 atoms): 11 s (4×4×4 k-mesh) and 22 s (200 k-points) on 4 vCPUs (AMD EPYC).", "Our DFT code, r²SCAN single point with band energies, 3 runs (8 atoms): from 16 s (128 k-points, bands at 3 k-points) to 35 s (128 k-points, bands at 97 k-points) on 4 vCPUs (AMD EPYC), summing to 67 s.", "Our DFT code, HSE06 single point with band energies, 2 runs (8 atoms, 75 k-points): 71 s (bands at 3 k-points) and 2.5 min (bands at 1 k-point) on 16 vCPUs.", "Our DFT code, HSE06 single point (8 atoms, 75 k-points): 42 s on 16 vCPUs (AMD EPYC).", "Our DFT code, r²SCAN DFPT permittivity and Born charges with their ground state (8 atoms, 4×4×4 k-mesh): 3.6 min on 16 vCPUs (AMD EPYC).", "Our DFT code, r²SCAN DFPT Γ-point phonons with their ground state (8 atoms, 4×4×4 k-mesh): 11 min on 16 vCPUs (AMD EPYC).", "pydefect, finite-size charge corrections, 6 runs: 2 to 3 s each on 4 vCPUs, summing to 14 s.", "Its runs, timed or not, include those on the perfect crystal, and the semilocal search for the defect's structures."]}}